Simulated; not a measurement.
{"subject": "A step of wet etching: the Ga–O bond of [Ga(OH)₃–OSi(OH)₃]⁻, attacked in water by H₃O⁺ (hydrolysis), with 3 further water molecules", "context": "The cluster is a free molecule that stands for one site of a silicate of Ga, with no lattice to hold it. A metal starts with at most four neighbours here, fewer than it has in many solids, and so may react far more easily than its film. Its levels include its uptake of water, which is taken to be fast, so they aren't like for like with a nonmetal's. It can take up only the case's own few waters, which it shares with any second metal, so it may still have too few. The etchant is met in acid baths. Clusters and etchants are crossed systematically, so this needn't be a workable etch, and one step's rate isn't a film's etch rate.", "cluster_smiles": "O[Si](O)(O)[O:2][Ga-:1]([OH])([OH])[OH]", "etchant_smiles": "[OH3+:3]", "numbered_atoms": "1 is the centre, 2 leaves it, and 3 or an atom like it attacks. Protons on N, O, S and halogens are free to move, so the names are of the starting forms.", "total_charge": 0, "method": {"search": "A learned potential (OrbMol-v2), with a correction for the solvent that we fitted to DFT, searched at random for the complexes, intermediates and saddles, with protons passing directly or by way of the other molecules. It kept only paths on which the named etchant breaks the named bond, though a water may bind the centre too, and which leave the cluster's other bonds whole. So an attack by another of the molecules, on another bond or on a capping group may be faster. It also left out structures with a further bridge to a metal, which can be much lower. Most of that search ran on a quicker network that we taught to copy the potential, which then refined the lowest. A second search tried more of the waters on each metal, and other ways of sharing them and their protons, at the minima and saddles of the likelier paths, and a third did so again at those that then seemed to decide the barrier. DFT converged those that seemed clearly lower, and ωB97M-V chose among them. B3LYP-D4 binds each of a metal's ligands about 10 kJ/mol more weakly than ωB97M-V. That, and its liking for H₃O⁺, were then allowed for in choosing those forms, the paths and the side wells. All structures are closed shells, so no path by way of radicals, or of the solid's own electrons and holes, was searched.", "structures_and_vibrations": "B3LYP-D4 in PySCF, in a C-PCM continuum of water with SMD's radii (but at least 2 Å for metals), then converged the lowest candidates, followed each saddle downhill to both its ends by relaxations in short steps, and gave the vibrations, by differences of its forces. Its basis is def2-SVP on H to F, and def2-TZVP on heavier atoms without the main groups' f functions, with diffuse functions on N, chalcogens and halogens. Every structure, vibration and energy here is from DFT or beyond. ", "energies": "Final energies are single points by PySCF, in the def2-TZVPD basis with density fitting, in SMD's continuum of water at 25 °C, with SMD18's radii for Br and I and at least 2 Å for each metal. Elements past Kr have def2's scalar-relativistic core potentials, and there is no other relativity, no spin–orbit coupling and no counterpoise correction. The second continuum is C-PCM, with 1.2 times the van der Waals radii (1.32 Å for H, and at least 2.4 Å for metals) and no surface tensions. The values in a vacuum are on the same structures. There most ions with two or more negative charges don't bind their last electrons, which only the basis holds in. CCSD(T) is a composite estimate of its basis limit in a vacuum, with ωB97M-V's solvation energy added: Hartree–Fock in quadruple zeta, MP2's correlation extrapolated from triple and quadruple zeta (both by PySCF), and Psi4's DLPNO-CCSD(T) less its local MP2 in triple zeta, with its normal cut-offs, but for a tight one on pairs and looser ones on triples. The bases are jun-cc-pV(n+d)Z for H, B to F and Al to Cl, cc-pwCVnZ for the d block, and aug-cc-pwCVnZ less its highest diffuse shell for the heavier p block, with core potentials from Cu on. The d block's outer cores and the heavier p block's d shells are correlated, and other cores are frozen. On 14 small reactions of ours, the local approximation was 0.014 eV (0.6% of their mean size) from canonical CCSD(T) on average, and at most 0.04 eV (3%), and bound every complex a little too weakly.", "charges_and_bond_orders": "Charges, Wiberg's bond orders (both in intrinsic atomic orbitals) and frontier levels are ωB97M-V's in SMD. Atoms are numbered by their lines in that point's own structure, and angles are in degrees.", "free_energies": "A free energy adds to each method's energy the zero-point and thermal terms of a rigid rotor and harmonic oscillator, with Grimme's free-rotor entropy for soft modes, at 1 mol/L. Each state is the lowest arrangement that was found for it, with no symmetry number or entropy of conformers, so values are for one bond. Changes of conformer and of hydrogen bonds, the moves of protons away from an intermediate's centre or within the reactants' and products' complexes, and a metal's uptake of water are all taken to be fast.", "barriers_and_rates": "The barrier is the largest rise in free energy along the path, from the separate reactants, their complex, or any intermediate that is reached before that rise's top. B3LYP-D4, with estimated thermal terms, judges which minima off the path are so reached. But where such a minimum seemed deep enough to raise the barrier, and its way in lay within about 30 kJ/mol of that top, ωB97M-V at 25 °C settles it for all methods. Every method's barrier is along the path that is lowest by ωB97M-V, which needn't be its own lowest. Rates are Eyring's, with no tunnelling or recrossing. The continuum is that of pure water at 25 °C at every temperature, which is a rough stand-in for a hot or concentrated bath, and its own entropy is counted in the energy. Bringing molecules together costs a gas's entropy here, so a barrier from the separate reactants probably grows too fast with temperature, by roughly 15 kJ/mol in 100 K, and these rates give no reliable activation energy."}, "known_errors": "These calculations missed their check against measurements, in every method. On 31 measured rates of molecules in water, ωB97M-V's barriers are 13 kJ/mol (17%) off on average, which is over a hundredfold in rate. It orders 49 of 53 clearly different pairs of molecules' rates rightly, but its differences are about as far off as the measured ones are large. Against 19 etch rates of Si, Ge and their compounds, each taken as one site's barrier, it's 27 kJ/mol (30%) off, and orders only 16 of 21 clear pairs rightly, so it doesn't predict selectivities. Its 22 activation energies are 30 kJ/mol (51%) too low on average. No molecule tested an oxidation, fluoride's attack on Si, or any bond of Si or Ge but Si–O, and nothing tested HfO₂, ZrO₂, a low-k film or any III–V compound but AlN. For metals, ωB97M-V's barriers are 15 kJ/mol (29%) too low on average for eight exchanges on dissolved Al and Ga. Against nine etch rates of metals' oxides they are 44 (54%) too low, and order only 8 of 14 clear pairs rightly. Water's own path also runs in such a bath, so a barrier above water's doesn't mean that this etchant slows the step. In our own tests, three new searches in place of the one, with an earlier and less thorough way of following them up, moved 102 barriers by 4 kJ/mol (6%) on average, 13 of them by over 10, and by at most 26. Converging and vibrating the structures again in a triple-zeta basis on every atom moved 21 smaller cases' barriers by 1.2 kJ/mol (1.4%) on average, and by at most 4. The forces leave out the grid's response. Adding it, on a finer grid, moved 34 structures' free energies by 0.3 kJ/mol on average (0.4% of a typical barrier), and by at most 3.", "separate_reactants": {"about": "The zero of every level is the cluster alone at 1 mol/L, and the etchant together with its waters at 1 mol/L, each in the continuum. Its metal has taken up no more water there, so the other levels include any that it then binds.", "cluster": {"centre": "Ga6", "centre's_charge": 1.35, "centre's_neighbours": [{"atoms": "Ga6–O5", "group": "O(Si), which leaves", "length_ang": 1.871, "bond_order": 0.57, "charge": -1.04, "hydrogen_bonds_accepted": 0}, {"atoms": "Ga6–O7", "group": "OH", "length_ang": 1.88, "bond_order": 0.59, "charge": -0.92, "hydrogen_bonds_accepted": 1, "angle_from_the_leaving_atom": 103}, {"atoms": "Ga6–O8", "group": "OH", "length_ang": 1.855, "bond_order": 0.67, "charge": -0.95, "hydrogen_bonds_accepted": 0, "angle_from_the_leaving_atom": 113}, {"atoms": "Ga6–O9", "group": "OH", "length_ang": 1.853, "bond_order": 0.67, "charge": -0.95, "hydrogen_bonds_accepted": 0, "angle_from_the_leaving_atom": 104}], "highest_filled_eV": -10.573, "lowest_empty_eV": 0.499}, "etchant_with_its_waters": {"molecules": "H₃O⁺ + 3 H₂O", "highest_filled_eV": -12.24, "imaginary_modes_counted_as_real_per_cm": ["30i"]}}, "mechanism": "hydrolysis, in which the metal's uptake of water isn't counted as a step of its own", "lowest_path_found": [{"point": "the reactants' complex", "molecules": "GaSiH₇O₇ + 4 H₂O", "free_energy_at_25_C_kJ_per_mol": {"ωB97M-V": -24.9, "PBE0-D3(BJ)": -31.6, "r²SCAN-D4": -31.1, "LC-ωPBE-D3(BJ)": -22.4, "ωB97M-V in C-PCM": -38.6}, "energy_without_thermal_terms_by_ωB97M-V_kJ_per_mol": -105.4, "centre": "Ga6", "centre's_charge": 1.39, "centre's_neighbours": [{"atoms": "Ga6–O5", "group": "O(Si), which leaves", "length_ang": 1.829, "bond_order": 0.65, "charge": -1.02, "hydrogen_bonds_accepted": 0}, {"atoms": "Ga6–O7", "group": "OH", "length_ang": 1.843, "bond_order": 0.67, "charge": -0.88, "hydrogen_bonds_accepted": 1, "angle_from_the_leaving_atom": 109}, {"atoms": "Ga6–O9", "group": "OH", "length_ang": 1.84, "bond_order": 0.68, "charge": -0.88, "hydrogen_bonds_accepted": 1, "angle_from_the_leaving_atom": 107}, {"atoms": "Ga6–O11", "group": "OH₂", "length_ang": 1.953, "bond_order": 0.44, "charge": -0.72, "hydrogen_bonds_accepted": 0, "angle_from_the_leaving_atom": 107}]}, {"point": "saddle 1", "what": "Between the two ends of its descents, Ga6–O5 breaks.", "unstable_mode_per_cm": "156i", "that_mode_mostly_changes": ["O5–Ga6"], "free_energy_at_25_C_kJ_per_mol": {"ωB97M-V": 7.8, "PBE0-D3(BJ)": 4.7, "r²SCAN-D4": 2.1, "LC-ωPBE-D3(BJ)": 13.3, "ωB97M-V in C-PCM": -8.2}, "energy_without_thermal_terms_by_ωB97M-V_kJ_per_mol": -67.4, "centre": "Ga6", "centre's_charge": 1.36, "centre's_neighbours": [{"atoms": "Ga6–O5", "group": "OH(Si), which leaves", "length_ang": 2.907, "bond_order": 0.07, "charge": -0.89, "hydrogen_bonds_accepted": 0}, {"atoms": "Ga6–O7", "group": "OH", "length_ang": 1.842, "bond_order": 0.66, "charge": -0.89, "hydrogen_bonds_accepted": 1, "angle_from_the_leaving_atom": 84}, {"atoms": "Ga6–O8", "group": "OH", "length_ang": 1.86, "bond_order": 0.62, "charge": -0.88, "hydrogen_bonds_accepted": 1, "angle_from_the_leaving_atom": 71}, {"atoms": "Ga6–O9", "group": "OH", "length_ang": 1.832, "bond_order": 0.72, "charge": -0.93, "hydrogen_bonds_accepted": 0, "angle_from_the_leaving_atom": 79}, {"atoms": "Ga6–O12", "group": "OH₂", "length_ang": 1.983, "bond_order": 0.42, "charge": -0.7, "hydrogen_bonds_accepted": 0, "angle_from_the_leaving_atom": 173}]}, {"point": "the products' complex", "molecules": "SiH₄O₄ + GaH₅O₄ + 3 H₂O", "free_energy_at_25_C_kJ_per_mol": {"ωB97M-V": -6.8, "PBE0-D3(BJ)": -15.2, "r²SCAN-D4": -14.8, "LC-ωPBE-D3(BJ)": -4.1, "ωB97M-V in C-PCM": -20.5}, "energy_without_thermal_terms_by_ωB97M-V_kJ_per_mol": -85.4, "centre": "Ga6", "centre's_charge": 1.4, "centre's_neighbours": [{"atoms": "Ga6–O5", "group": "OH(Si), which leaves", "length_ang": 3.712, "bond_order": 0, "charge": -0.91, "hydrogen_bonds_accepted": 1}, {"atoms": "Ga6–O7", "group": "OH", "length_ang": 1.846, "bond_order": 0.66, "charge": -0.89, "hydrogen_bonds_accepted": 1}, {"atoms": "Ga6–O8", "group": "OH", "length_ang": 1.83, "bond_order": 0.72, "charge": -0.93, "hydrogen_bonds_accepted": 0}, {"atoms": "Ga6–O9", "group": "OH₂", "length_ang": 1.951, "bond_order": 0.44, "charge": -0.72, "hydrogen_bonds_accepted": 0}, {"atoms": "Ga6–O11", "group": "OH", "length_ang": 1.862, "bond_order": 0.61, "charge": -0.84, "hydrogen_bonds_accepted": 2}]}], "barrier": {"at_25_C_kJ_per_mol": {"ωB97M-V": 32.6, "PBE0-D3(BJ)": 36.3, "r²SCAN-D4": 33.2, "LC-ωPBE-D3(BJ)": 35.7, "ωB97M-V in C-PCM": 30.4}, "range_over_the_methods_kJ_per_mol": 5.9, "that_range_as_percent_of_ωB97M-V's_barrier": 18, "by_ωB97M-V_it_runs": "from the reactants' complex to saddle 1", "its_parts_by_ωB97M-V_kJ_per_mol": {"energy_in_a_vacuum": 67.0, "the_continuum": -28.9, "zero_point_energy": -5.0, "thermal_enthalpy": -0.5, "minus_T_times_entropy": 0.1}, "the_same_rise_by_the_structures'_B3LYP-D4_kJ_per_mol": 42.6}, "rates": [{"celsius": 25, "barrier_by_ωB97M-V_kJ_per_mol": 32.6, "log10_of_the_rate_per_second_with_1_mol_per_L_of_etchant": {"ωB97M-V": 7.1, "PBE0-D3(BJ)": 6.4, "r²SCAN-D4": 7.0, "LC-ωPBE-D3(BJ)": 6.5, "ωB97M-V in C-PCM": 7.5}}, {"celsius": 80, "barrier_by_ωB97M-V_kJ_per_mol": 32.9, "log10_of_the_rate_per_second_with_1_mol_per_L_of_etchant": {"ωB97M-V": 8.0, "PBE0-D3(BJ)": 7.5, "r²SCAN-D4": 7.9, "LC-ωPBE-D3(BJ)": 7.6, "ωB97M-V in C-PCM": 8.3}}, {"celsius": 160, "barrier_by_ωB97M-V_kJ_per_mol": 37.9, "log10_of_the_rate_per_second_with_1_mol_per_L_of_etchant": {"ωB97M-V": 8.4, "PBE0-D3(BJ)": 8.5, "r²SCAN-D4": 8.9, "LC-ωPBE-D3(BJ)": 7.7, "ωB97M-V in C-PCM": 9.2}}], "net_reaction": {"about": "That bond's reaction with the neutral reagent, between separate molecules in the continuum with no explicit water, each at 1 mol/L but for water, which is pure. Against eight measured equilibria, ωB97M-V's net reactions are 28 kJ/mol (109%) too favourable for the four in which HF replaces a borate's OH, and 6 (47%) off on average for the rest.", "smiles": "O + O[Si](O)(O)[O][Ga-]([OH])([OH])[OH] >> O[Si](O)(O)O + [OH][Ga-]([OH])([OH])[OH]", "free_energy_at_25_C_kJ_per_mol": {"ωB97M-V": 18.5, "PBE0-D3(BJ)": 19.9, "r²SCAN-D4": 20.0, "LC-ωPBE-D3(BJ)": 19.1, "CCSD(T)": 18.6, "ωB97M-V in C-PCM": 24.8}, "energy_without_thermal_terms_by_ωB97M-V_kJ_per_mol": 43.8}, "starts_in_the_search": 11936, "series": ["[M(OH)₃–OSi(OH)₃]⁻, in which what changes is the element M", "[Ga(OH)₃–OSi(OH)₃]⁻ with each etchant"], "structures_ang": {"the separate cluster": ["O -0.783 2.256 2.008", "Si 0.260 1.248 1.227", "O 1.456 1.156 2.360", "O 0.829 1.956 -0.146", "O -0.393 -0.178 0.868", "Ga -0.419 -1.133 -0.741", "O 0.209 0.119 -1.994", "O 0.760 -2.565 -0.740", "O -2.202 -1.585 -0.971", "H -1.606 2.482 1.551", "H 2.235 0.626 2.135", "H 0.693 1.386 -0.953", "H 0.920 -0.241 -2.544", "H 0.363 -3.350 -0.335", "H -2.322 -2.179 -1.726"], "the reactants' complex": ["O -0.502 2.711 1.099", "Si -0.828 1.938 -0.306", "O -2.157 0.985 -0.130", "O -1.200 3.186 -1.319", "O 0.423 1.086 -0.861", "Ga 1.397 -0.391 -0.398", "O 2.699 0.091 0.814", "O -1.910 -1.597 -1.050", "O 1.865 -1.247 -1.958", "O -0.476 -0.623 2.873", "O 0.185 -1.596 0.546", "O -0.433 -1.775 -3.277", "O 1.311 1.415 2.672", "H 1.951 0.955 2.060", "H -2.120 0.066 -0.486", "H -1.660 2.967 -2.142", "H 3.235 -0.658 1.115", "H -1.460 -1.677 -1.938", "H 2.422 -2.027 -1.811", "H -1.370 -0.249 2.826", "H 0.158 2.293 1.706", "H 0.129 0.158 2.937", "H -0.657 -1.719 0.013", "H -2.627 -2.248 -1.037", "H -0.094 -1.247 1.459", "H -0.565 -1.052 -3.909", "H 1.834 1.850 3.361", "H 0.451 -1.596 -2.857"], "saddle 1": ["O -1.869 1.852 -1.696", "Si -2.553 1.482 -0.261", "O -3.974 2.288 -0.151", "O -2.959 -0.080 -0.065", "O -1.516 1.867 0.966", "Ga 0.390 -0.240 1.580", "O -0.732 -1.304 0.578", "O 1.245 1.098 0.612", "O -0.208 0.170 3.261", "O 2.723 -2.534 -0.172", "O 0.698 -1.742 -1.811", "O 1.845 -1.512 2.024", "O 0.670 0.968 -1.955", "H -0.935 1.553 -1.860", "H -3.988 3.233 -0.364", "H -2.167 -0.646 0.191", "H -0.312 -1.553 -0.273", "H 2.179 1.189 0.854", "H -0.850 0.894 3.210", "H 2.759 -3.503 -0.157", "H -0.699 2.346 0.755", "H 2.021 -2.304 -0.834", "H 0.421 -2.208 -2.614", "H 0.722 -0.779 -2.036", "H 2.583 -1.139 2.535", "H 2.242 -1.950 1.189", "H 1.279 1.487 -2.502", "H 0.982 1.068 -1.005"], "the products' complex": ["O -3.888 0.894 0.522", "Si -2.341 0.363 0.558", "O -1.484 1.636 1.106", "O -2.231 -0.953 1.517", "O -1.807 -0.092 -0.934", "Ga 1.831 0.533 -0.544", "O 1.440 1.852 -1.775", "O 3.547 -0.089 -0.407", "O 0.709 -0.974 -1.069", "O 1.020 -3.007 0.529", "O 1.124 0.973 1.121", "O 0.314 -1.229 2.444", "O -1.131 1.865 -2.564", "H -4.583 0.298 0.207", "H -0.497 1.499 1.128", "H -1.342 -1.139 1.914", "H 2.061 1.854 -2.518", "H 3.992 -0.111 -1.267", "H -0.266 -0.753 -1.040", "H 0.844 -2.493 1.356", "H 0.845 -1.803 -0.499", "H 1.948 -3.282 0.587", "H 1.680 1.602 1.607", "H -0.159 1.882 -2.338", "H 0.488 -1.213 3.397", "H 0.707 -0.394 2.068", "H -1.649 0.645 -1.600", "H -1.173 1.637 -3.505"]}, "run_times": ["search by a learned potential (OrbMol-v2) plus a model of solvation (28 atoms): 721 s on 32 vCPUs (AMD EPYC).", "convergence of saddles, with the descents to their ends, by B3LYP-D4 in C-PCM water, in PySCF (28 atoms): 581 s on 16 vCPUs (Intel Xeon).", "relaxation of the lowest candidates by B3LYP-D4 in C-PCM water, in PySCF, 2 runs (28 atoms): 438 to 540 s each on 16 vCPUs (AMD EPYC, Intel Xeon).", "search by a learned potential (OrbMol-v2) plus a model of solvation, 5 runs (13 to 28 atoms): 116 to 1,026 s each on 16 vCPUs (AMD EPYC, Intel Xeon).", "vibrations by B3LYP-D4 in C-PCM water, in PySCF, 3 runs (28 atoms): 660 to 1,130 s each on 32 vCPUs (AMD EPYC, Intel Xeon).", "def2-TZVPD single points in PySCF, in four functionals in SMD water, and in ωB97M-V also in C-PCM and a vacuum, 3 runs (28 atoms): 625 to 897 s each on 8 vCPUs (AMD EPYC).", "relaxation of the lowest candidates by B3LYP-D4 in C-PCM water, in PySCF (15 atoms): 169 s on 8 vCPUs (AMD EPYC).", "vibrations by B3LYP-D4 in C-PCM water, in PySCF (15 atoms): 215 s on 16 vCPUs (AMD EPYC).", "relaxation of the lowest candidates by B3LYP-D4 in C-PCM water, in PySCF, 4 runs (3 to 13 atoms): 17 to 110 s each on 4 vCPUs (AMD EPYC).", "vibrations by B3LYP-D4 in C-PCM water, in PySCF, 4 runs (3 to 13 atoms): 7 to 149 s each on 4 vCPUs (AMD EPYC, Intel Xeon).", "search by a learned potential (OrbMol-v2) plus a model of solvation, 3 runs (3 to 9 atoms): 10 to 208 s each on 4 vCPUs (AMD EPYC).", "def2-TZVPD single points in PySCF, in four functionals in SMD water, and in ωB97M-V also in C-PCM and a vacuum, 5 runs (3 to 15 atoms): 18 to 310 s each on 4 vCPUs (AMD EPYC, Intel Xeon)."]}